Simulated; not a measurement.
{"formula": "ZnCrP2O7", "space_group": "P-1", "property": "band gap", "method": {"name": "HSE06, without phonons or spin–orbit coupling", "program": "dft", "known_error": "In our tests on 44 magnetic insulators of 3d metals, HSE06 missed the measured gap, mostly an edge of absorption, by 0.7 eV on average, and was usually too wide."}, "notes": ["Excitations within a partly filled d shell can absorb light far below this gap.", "Coordinates of k are in the reciprocal axes of the conventional cell.", "The remaining notes are on the crystal's structure and ground state.", "r²SCAN+U can choose the wrong magnetic order, or give one to a crystal that really has none."], "caution": "The crystal's structure or ground state is in some doubt; see the notes after the results.", "values": {"band_gap_eV": 4.28, "gap_type": "direct", "valence_top_at": "zone-boundary point k = (0.5, 0, −0.5)", "conduction_bottom_at": "zone-boundary point k = (0.5, 0, −0.5)", "least_direct_gap_eV": 4.28, "sizes_of_the_largest_moments_within_atomic_spheres_μB": {"Cr": 3.12}}, "structure": {"cell": {"a": 5.427, "b": 6.427, "c": 7.469, "alpha": 80.75, "beta": 87.35, "gamma": 71.97}, "sites": [["Zn", "2i", 0.1729, 0.3446, 0.3558], ["Cr", "2i", 0.2185, 0.8413, 0.824], ["P", "2i", 0.2787, 0.8002, 0.3826], ["P", "2i", 0.3146, 0.3144, 0.9078], ["O", "2i", 0.1068, 0.6512, 0.4296], ["O", "2i", 0.1177, 0.0426, 0.3236], ["O", "2i", 0.1429, 0.5457, 0.8278], ["O", "2i", 0.1967, 0.136, 0.8911], ["O", "2i", 0.4044, 0.3086, 0.1004], ["O", "2i", 0.4197, 0.7226, 0.2022], ["O", "2i", 0.4706, 0.7779, 0.5294]], "relaxed_in": "r²SCAN+U (U = 1 eV on Cr)", "starting_structure": "a calculated one from the Materials Project"}, "ground_state": {"method": "r²SCAN+U", "program": "dft", "energy_above_hull_meV_per_atom": 28, "band_gap_eV": 2.46, "magnetic_order": "ferromagnetic", "kind_of_order_is_decided_in_this_method": false}, "notes_on_the_results": {"notes": ["Both edges belong to the majority spin.", "The remaining notes are on the crystal's structure and ground state.", "The magnetic order is undecided, since the lowest states are too close to rank with confidence.", "The gap depends on the order: in r²SCAN+U and on the same k-points, another state, with opposed spins and no net moment, has a gap that is 0.20 eV wider."]}, "run_times": {"this_property": ["HSE06 single point with band energies (22 atoms, 36 k-points, bands at 6 k-points, spin-polarised): 82 s on 16 vCPUs (Intel Xeon Platinum 8488C)."]}}